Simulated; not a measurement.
{"formula": "MgZr12Al3", "space_group": "P4/mmm", "property": "orbital make-up of the electronic states", "method": {"name": "r²SCAN, with Löwdin's projections of the states", "program": "our DFT code", "known_error": "In our tests on 61 crystals, our DFT code and VASP agreed within 0.05 eV on a centre and 1 point on a share nine times in ten, but another choice of orbitals often changes a share by 10 to 60% of itself, and typically moves a centre by 0.1 eV, or by 0.3 for an early metal's d and 0.7 for a metal's p."}, "notes": ["Our DFT code projects the states on free atoms' orbitals, made orthogonal by Löwdin's method, and our own script averages over energy, so counts and shares are approximate.", "A shell's centre is the mean energy of the middle 80% of its filled states, over all its element's atoms, and its marks are the means around their 10% and 90% points. Its count includes its share of the bonds, so a formally empty shell has one too.", "Energies are from the Fermi level, and states are counted down to −17 eV. A shell may have gaps between its marks, so its centre is a mean and needn't be a level. Weight in a distant band can pull a mark far out, and the centre too.", "Densities of states are of both spins, and are converged to about 5%, except beside narrow peaks and in dips. Those at the Fermi level are averaged over about 0.1 eV, so beside a steep edge they take in its tail.", "The rest of the states lies in shells that aren't named, such as most elements' outer s, or in no orbital, as between the atoms. Most metals' empty p shells aren't projected on, so their neighbours' counts and shares take in part of that weight."], "structure": {"cell": {"a": 4.404, "c": 17.587}, "sites": [["Mg", "1a", 0, 0, 0], ["Zr", "1c", 0.5, 0.5, 0], ["Zr", "1d", 0.5, 0.5, 0.5], ["Zr", "2h", 0.5, 0.5, 0.2533], ["Zr", "4i", 0, 0.5, 0.1301], ["Zr", "4i", 0, 0.5, 0.3764], ["Al", "1b", 0, 0, 0.5], ["Al", "2g", 0, 0, 0.2517]], "relaxed_in": "r²SCAN", "starting_structure": "a calculated one from the Alexandria database"}, "values": {"filled_shells": {"Zr 4d": {"electrons_per_atom": 3.2, "centre_eV": -1.43, "lower_mark_eV": -3.2, "upper_mark_eV": -0.3}, "Al 3p": {"electrons_per_atom": 2.4, "centre_eV": -2.23, "lower_mark_eV": -3.7, "upper_mark_eV": -0.8}}, "states_at_the_fermi_level_per_eV_per_atom": 0.83, "mean_states_per_eV_per_atom_in_ranges_from_the_fermi_level": {"−1.5 to 0 eV": 1.03, "−0.3 to 0 eV": 0.78, "0 to 0.3 eV": 0.66, "0 to 1.5 eV": 0.89}, "shares_at_the_fermi_level_percent": {"Zr 4d": 85, "Al 3p": 4, "the rest": 11}, "states_at_the_fermi_level_per_eV_per_atom_of_its_element": {"Zr 4d": 0.93, "Al 3p": 0.19}}, "ground_state": {"method": "r²SCAN", "program": "our DFT code", "energy_above_hull_meV_per_atom": 12, "magnetic_order": "none"}, "notes_on_the_results": {"notes": ["Within 1.5 eV of the Fermi level the density of states, per eV and atom and averaged over about 0.1 eV, is highest (1.58) at +0.65 eV. It stays above half of that from +0.33 to +1.08 eV. Within 1.5 eV of the Fermi level it is lowest (0.28) at +1.45 eV."]}, "run_times": {"this_property": ["Our DFT code, r²SCAN single point with density of states (16 atoms, 192 k-points, 900-point k-mesh for the density of states): 27 s on 16 vCPUs (AMD EPYC)."]}}